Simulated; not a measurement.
{"formula": "La2Co3NiAs4", "space_group": "P-4m2", "property": "relaxed structure and formation energy", "method": {"name": "r²SCAN", "program": "dft", "known_error": "On magnetic metals in our tests, it missed measured formation enthalpies by 0.08 eV per atom and volumes by 2% on average. Its competing phases and elements may have used any of our builds. Put on one zero, their energies agreed within 0.13 meV per atom in nine of ten, but about one magnetic run in fifty ended in another state."}, "notes": ["A learned potential took the relaxation's first steps, and DFT finished it. No distortion of lower symmetry was looked for, except any that an order of spins or orbitals brings, so the crystal may be unstable against one.", "The hull is built from a list of measured and predicted phases of these elements, in the same method. Most of those were relaxed by a learned potential and then loosely by DFT, which in a few left the potential's cell as it was.", "In our tests the cohesive energies of 22 transition metals missed by 0.4 eV per atom on average, and a compound carries its elements' errors in proportion.", "The states at the Fermi level are averaged over about 0.1 eV.", "A label such as Co1 counts that element's sites, in the structure's order.", "Our list of phases has no other structure of this formula, so none was compared.", "r²SCAN puts the magnetic metals Cr, Fe and Co too low in energy beside many of their compounds, so one that has been made can seem unstable, most of all where that element is among its competing phases. In our tests, the formation energies of CoSb, Co₂P, Zr₂Co, HfCo₂, FeGe, FeSi and Cr₃Si lay about 0.1 to 0.2 eV per atom above measured ones, but those of Pt's alloys with Cr or Fe (CrPt₃, FePt, FePt₃ and Fe₃Pt) lay about as far below.", "r²SCAN can give a metal moments that are too large, or that the real one lacks, and can choose the wrong order."], "caution": "Some of these results are doubtful; see the notes after them.", "values": {"formation_energy_eV_per_atom": -0.794, "energy_above_hull_meV_per_atom": 51, "cohesive_energy_eV_per_atom": 4.61, "band_gap_eV": 0.0, "states_at_fermi_level_per_eV_per_atom": 0.44, "unenhanced_sommerfeld_coefficient_mJ_per_K2_per_mol_of_atoms": 1.03, "density_g_per_cm3": 8.03, "volume_Å3_per_atom": 16.81, "magnetic_order": "antiferromagnetic", "kind_of_order_is_decided_in_this_method": false, "net_moment_μB_per_formula_unit": 0.0, "dimensions_of_bonding": 3, "is_polar": false, "nearest_neighbours_Å": {"Co–As": 2.35, "Ni–As": 2.46, "La–As": 3.16}, "neighbours": {"La": "8 As (4 at 3.16 and 4 at 3.17 Å), 7 Co (2 at 3.18, 4 at 3.25 and 1 at 3.40 Å) and 2 Ni at 3.18 Å [1 more As at 3.67 Å]", "Co1": "4 As at 2.46 Å, 4 Ni at 2.98 Å and 4 La at 3.18 Å [CoAs₄ tetrahedron, angles 106 to 117°]", "Co2": "5 As (4 at 2.35 and 1 at 2.42 Å) and 5 La (4 at 3.25 and 1 at 3.40 Å) [distorted CoAs₅ square pyramid]", "Ni": "4 As at 2.46 Å, 4 Co at 2.98 Å and 4 La at 3.18 Å [NiAs₄ tetrahedron, angles 106 to 117°]", "As1 and As2": "4 Co at 2.35 Å and 4 La at 3.16 Å", "As3": "3 Co (1 at 2.42 and 2 at 2.46 Å), 2 Ni at 2.46 Å and 4 La at 3.17 Å"}, "shortest_distances_of_other_pairs_Å": {"Co–Co": 3.63}, "lowest_mixture_of_other_formulas": [{"formula": "LaAs", "space_group": "Fm-3m", "share_of_atoms": 0.3, "formation_energy_eV_per_atom": -1.838, "structure_is_from": "the Materials Project"}, {"formula": "LaNi2As2", "space_group": "P4/nmm", "share_of_atoms": 0.25, "formation_energy_eV_per_atom": -0.926, "structure_is_from": "the Materials Project"}, {"formula": "CoAs2", "space_group": "P2_1/c", "share_of_atoms": 0.225, "formation_energy_eV_per_atom": -0.277, "structure_is_from": "the Materials Project"}, {"formula": "Co", "share_of_atoms": 0.225}], "energy_above_that_mixture_meV_per_atom": 51}, "structure": {"cell": {"a": 4.21, "c": 9.484}, "sites": [["La", "2g", 0, 0.5, 0.2514], ["Co", "1a", 0, 0, 0], ["Co", "2g", 0, 0.5, 0.61], ["Ni", "1b", 0.5, 0.5, 0], ["As", "1c", 0.5, 0.5, 0.5], ["As", "1d", 0, 0, 0.5], ["As", "2g", 0, 0.5, 0.8648]], "relaxed_in": "r²SCAN", "before_relaxation": {"source": "a calculated one from the Alexandria database", "space_group": "P-4m2", "cell": {"a": 4.216, "c": 9.555}, "sites": [["La", "2g", 0, 0.5, 0.2511], ["Co", "1a", 0, 0, 0], ["Co", "2g", 0, 0.5, 0.6135], ["Ni", "1b", 0.5, 0.5, 0], ["As", "1c", 0.5, 0.5, 0.5], ["As", "1d", 0, 0, 0.5], ["As", "2g", 0, 0.5, 0.8652]]}}, "notes_on_the_results": {"notes": ["Through its 8 As, La shares faces with 4 La and 5 Co, edges with 4 La, 2 Co and 2 Ni, and corners with 4 La, 8 Co and 4 Ni. Through its 4 As, Co1 shares edges with 4 La and 4 Ni, and corners with 8 La and 8 Co (Co–As–Co 117 to 121°). Through its 5 As, Co2 shares faces with 5 La, edges with 4 Co, and corners with 4 La, 6 Co (Co–As–Co 121 to 127°) and 2 Ni. Through its 4 As, Ni shares edges with 4 La and 4 Co, and corners with 8 La, 4 Co and 4 Ni (Ni–As–Ni 117°).", "The formation energy is relative to double hcp La, ferromagnetic fcc Co (lower in r²SCAN than its usual form), ferromagnetic fcc Ni and black As (not its usual form).", "The magnetic order is undecided, since the lowest states are too close to rank with confidence."]}, "run_times": {"relaxation_and_ground_state": ["The learned potential PET-OMat, first guess at the structure, which DFT may not use (10 atoms): 8 s on 4 vCPUs (AMD EPYC).", "r²SCAN single point, 8 runs (10 atoms): from 13 s (294 k-points, light settings) to 39 s (400 k-points, spin-polarised, light settings) on 4 vCPUs (AMD EPYC), summing to 3.5 min.", "r²SCAN single point, 9 runs (spin-polarised): from 20 s (20 atoms, 196 k-points, light settings) to 65 s (40 atoms, 100 k-points, light settings) on 16 vCPUs (AMD EPYC), summing to 5.8 min.", "r²SCAN relaxation (10 atoms, 256 k-points, spin-polarised, 5 steps): 21 s on 16 vCPUs (AMD EPYC).", "r²SCAN single point with band energies (20 atoms, 288 k-points, bands at 100 k-points, spin-polarised): 69 s on 16 vCPUs (AMD EPYC).", "Together these used 2.2 vCPU-hours."]}}